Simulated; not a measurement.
{"formula": "Zr2Se2BrCl", "space_group": "Pmm2", "property": "relaxed structure and formation energy", "method": {"name": "r²SCAN+rVV10", "program": "dft", "known_error": "On layered crystals in our tests, it missed measured formation enthalpies by 0.08 eV per atom and volumes by 1.9% on average. Its competing phases and elements may have used any of our builds. Put on one zero, their energies agreed within 0.13 meV per atom in nine of ten, but about one magnetic run in fifty ended in another state."}, "notes": ["A learned potential took the relaxation's first steps, and DFT finished it. No distortion of lower symmetry was looked for, except any that an order of spins or orbitals brings, so the crystal may be unstable against one.", "The hull is built from a list of measured and predicted phases of these elements, in the same method. Most of those were relaxed by a learned potential and then loosely by DFT, which in a few left the potential's cell as it was.", "In our tests the cohesive energies of 22 transition metals missed by 0.4 eV per atom on average, and a compound carries its elements' errors in proportion.", "The states at the Fermi level are averaged over about 0.1 eV.", "A label such as Zr1 counts that element's sites, in the structure's order.", "Our list of phases has no other structure of this formula, so none was compared."], "structure": {"cell": {"a": 3.723, "b": 5.279, "c": 7.59}, "sites": [["Zr", "1a", 0, 0, 0], ["Zr", "1d", 0.5, 0.5, 0.2178], ["Se", "1b", 0, 0.5, 0.9581], ["Se", "1c", 0.5, 0, 0.2595], ["Br", "1b", 0, 0.5, 0.4806], ["Cl", "1c", 0.5, 0, 0.7618]], "relaxed_in": "r²SCAN+rVV10", "before_relaxation": {"source": "a calculated one from the Open Quantum Materials Database", "space_group": "Pmm2", "cell": {"a": 3.719, "b": 5.32, "c": 8.194}, "sites": [["Zr", "1a", 0, 0, 0], ["Zr", "1d", 0.5, 0.5, 0.2015], ["Se", "1b", 0, 0.5, 0.9565], ["Se", "1c", 0.5, 0, 0.244], ["Br", "1b", 0, 0.5, 0.449], ["Cl", "1c", 0.5, 0, 0.7762]]}}, "values": {"formation_energy_eV_per_atom": -1.706, "energy_above_hull_meV_per_atom": 9, "cohesive_energy_eV_per_atom": 5.07, "band_gap_eV": 0.0, "states_at_fermi_level_per_eV_per_atom": 0.42, "unenhanced_sommerfeld_coefficient_mJ_per_K2_per_mol_of_atoms": 0.98, "density_g_per_cm3": 5.07, "volume_Å3_per_atom": 24.86, "magnetic_order": "none", "dimensions_of_bonding": 2, "is_polar": true, "nearest_neighbours_Å": {"Zr–Cl": 2.59, "Zr–Se": 2.66, "Zr–Br": 2.73}, "neighbours": {"Zr1": "2 Cl at 2.59 Å, 4 Se (2 at 2.66 and 2 at 2.71 Å) and 6 Zr (4 at 3.63 and 2 at 3.72 Å) [ZrCl₂Se₄ octahedron, angles 85 to 95°]", "Zr2": "4 Se (2 at 2.66 and 2 at 2.71 Å), 2 Br at 2.73 Å and 6 Zr (4 at 3.63 and 2 at 3.72 Å) [ZrSe₄Br₂ octahedron, angles 85 to 95°]", "Se1": "4 Zr (2 at 2.66 and 2 at 2.71 Å)", "Se2": "4 Zr (2 at 2.66 and 2 at 2.71 Å)", "Br": "2 Zr at 2.73 Å (86° apart)", "Cl": "2 Zr at 2.59 Å (92° apart)"}, "lowest_mixture_of_other_formulas": [{"formula": "Zr2Se3", "space_group": "Cc", "share_of_atoms": 0.556, "formation_energy_eV_per_atom": -1.602, "structure_is_by_analogy": true}, {"formula": "ZrBr3", "space_group": "Pmmn", "share_of_atoms": 0.202, "formation_energy_eV_per_atom": -1.587}, {"formula": "Zr3BrCl7", "space_group": "P3m1", "share_of_atoms": 0.167, "formation_energy_eV_per_atom": -2.043, "structure_is_from": "Alexandria"}, {"formula": "ZrCl4", "space_group": "P2/c", "share_of_atoms": 0.076, "formation_energy_eV_per_atom": -2.161, "structure_is_from": "the Materials Project"}], "energy_above_that_mixture_meV_per_atom": 9}, "notes_on_the_results": {"notes": ["Through its 4 Se and 2 Cl, Zr1 shares edges with 6 Zr, and corners with 2 Zr (Zr–Se–Zr 166°). Through its 4 Se and 2 Br, Zr2 shares edges with 6 Zr, and corners with 2 Zr (Zr–Se–Zr 166°).", "The strongest bonds, judged by their lengths, form layers, and the shortest contact between those is Se–Br at 3.62 Å.", "The formation energy is relative to ω-Zr (lower in r²SCAN+rVV10 than its usual form), trigonal Se, solid Br₂ and Cl₂ molecules.", "No lower state came from starting with parallel or opposed spins."]}, "run_times": {"relaxation_and_ground_state": ["The learned potential PET-MAD, first guess at the structure, which DFT may not use (6 atoms): 16 s on 4 vCPUs (AMD EPYC).", "r²SCAN+rVV10 single point, 11 runs (6 atoms): from 11 s (60 k-points, spin-polarised) to 30 s (210 k-points, spin-polarised, light settings) on 4 vCPUs (Intel Xeon), summing to 3.2 min.", "r²SCAN+rVV10 single point, 8 runs (12 atoms, spin-polarised, light settings): from 14 s to 20 s (both of those: 120 k-points) on 16 vCPUs (Intel Xeon), summing to 2.1 min.", "r²SCAN+rVV10 relaxation, 2 runs (6 atoms): 13 s (240 k-points, 7 steps) and 21 s (600 k-points, 6 steps) on 16 vCPUs (Intel Xeon).", "r²SCAN+rVV10 single point with band energies (6 atoms, 320 k-points, bands at 264 k-points): 11 s on 16 vCPUs (Intel Xeon).", "Together these used 60 vCPU-minutes."]}}